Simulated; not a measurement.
{"formula": "La2CF", "space_group": "R-3m", "property": "orbital make-up of the electronic states", "method": {"name": "r²SCAN, with Löwdin's projections of the states", "program": "our DFT code", "known_error": "In our tests on 61 crystals, our DFT code and VASP agreed within 0.05 eV on a centre and 1 point on a share nine times in ten, but another choice of orbitals often changes a share by 10 to 60% of itself, and typically moves a centre by 0.1 eV, or by 0.3 for an early metal's d and 0.7 for a metal's p."}, "notes": ["Our DFT code projects the states on free atoms' orbitals, made orthogonal by Löwdin's method, and our own script averages over energy, so counts and shares are approximate.", "A shell's centre is the mean energy of the middle 80% of its filled states, over all its element's atoms, and its marks are the means around their 10% and 90% points. Its count includes its share of the bonds, so a formally empty shell has one too.", "What a shell has below the lowest energy that is counted, as in the 2s bands of N, O and F, is left out, so its count can be short.", "Energies are from the Fermi level, and states are counted down to −12 eV. A shell may have gaps between its marks, so its centre is a mean and needn't be a level. Weight in a distant band can pull a mark far out, and the centre too.", "Densities of states are of both spins, and are converged to about 5%, except beside narrow peaks and in dips. Those at the Fermi level are averaged over about 0.1 eV, so beside a steep edge they take in its tail.", "The rest of the states lies in shells that aren't named, such as most elements' outer s, or in no orbital, as between the atoms. Most metals' empty p shells aren't projected on, so their neighbours' counts and shares take in part of that weight.", "The d shell of La is wide enough to take in part of the neighbours' states, so its weight in the filled states and at the Fermi level can be too high.", "The f shell of La is empty in the free atom, so its count is mixed in from other states, and its weight in the filled states and at the Fermi level depends much on the projection."], "values": {"filled_shells": {"La 5d": {"electrons_per_atom": 1.9, "centre_eV": -2.35, "lower_mark_eV": -8.5, "upper_mark_eV": -0.4}, "La 4f": {"electrons_per_atom": 0.2, "centre_eV": -2.26, "lower_mark_eV": -8.0, "upper_mark_eV": -0.4}, "C 2p": {"electrons_per_atom": 3.1, "centre_eV": -1.7, "lower_mark_eV": -2.3, "upper_mark_eV": -1.3}, "F 2p": {"electrons_per_atom": 5.5, "centre_eV": -7.82, "lower_mark_eV": -8.0, "upper_mark_eV": -7.6}}, "states_at_the_fermi_level_per_eV_per_atom": 0.37, "mean_states_per_eV_per_atom_in_ranges_from_the_fermi_level": {"−1.5 to 0 eV": 0.44, "−0.3 to 0 eV": 0.34, "0 to 0.3 eV": 0.37, "0 to 1.5 eV": 0.48}, "shares_at_the_fermi_level_percent": {"La 5d": 82, "La 4f": 9, "C 2p": 4, "F 2p": 2, "the rest": 3}, "states_at_the_fermi_level_per_eV_per_atom_of_its_element": {"La 5d": 0.6, "La 4f": 0.07, "C 2p": 0.063, "F 2p": 0.026}}, "structure": {"cell": {"a": 3.806, "c": 18.754}, "sites": [["La", "6c", 0, 0, 0.2568], ["C", "3a", 0, 0, 0], ["F", "3b", 0, 0, 0.5]], "relaxed_in": "r²SCAN", "starting_structure": "a calculated one, made by putting other elements into a structure from the Materials Project or the Crystallography Open Database and relaxing it with the learned potential PET-OMat"}, "ground_state": {"method": "r²SCAN", "program": "our DFT code", "energy_above_hull_meV_per_atom": 4, "magnetic_order": "none"}, "notes_on_the_results": {"notes": ["Within 1.5 eV of the Fermi level the density of states, per eV and atom and averaged over about 0.1 eV, is highest (1.77) at the lower end of that range. Within 1.5 eV of the Fermi level it is lowest (0.11) at −1.05 eV."]}, "run_times": {"this_property": ["Our DFT code, r²SCAN single point with density of states (4 atoms, 11×11×11 k-mesh, 20×20×20 k-mesh for the density of states): 11 s on 16 vCPUs (AMD EPYC)."]}}